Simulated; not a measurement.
{"material": "amorphous In₅₁Si₂₈Ga₂₁ oxide", "family": "amorphous oxide semiconductors", "design": {"base": "In", "second": "Ga", "second_percent": 21, "third": "Si", "third_percent": 28, "fourth": null, "fourth_percent": 0}, "nominal_atomic_percent": {"Ga": 7.95, "In": 19.32, "O": 62.12, "Si": 10.61}, "method": "One cell of this glass, which learned potentials quenched from the melt and DFT then relaxed. One cell's values scatter about the glass's. Springs kept the hot anions from pairing. So fast a quench leaves more disorder than a real glass has, and the composition may really crystallise or unmix. VASP then calculated the cells in r²SCAN+rVV10 at one k-point, without spin. A cell counts as relaxed if no force is over 0.15 eV/Å. A learned potential proposes how the ions follow a strain or a field, and directions in which it slides are pinned. That can leave one cell's modulus a fifth too high. The moduli are Voigt's averages, an upper bound. Neighbours are counted within 1.32 times the cation's usual distance to its three nearest anions, and their means are over the cations. The mean bond length averages each kind of bond's median. The formation energy is from the elements' crystals and molecules, whose runs had their own cutoff and k-meshes, with no correction. The electrons' responses are plain r²SCAN's. The spectrum is of independent electrons on a finer mesh, with the empty bands raised by HSE06's shift. Tauc's line is fitted where α is 30,000 to 200,000 per cm, and no gap is given where it ends well below the cells' lowest transitions. The index is at 633 nm, from ε∞ in a finite field, with that spectrum's dispersion.", "check_against_measurements": {"summary": "Against measurements on dense films and bulk glasses of oxides and oxynitrides, this method's mean error, and its root-mean-square error in a change, were: density 1% low and 5% (45 cases); Young's modulus 18% low and 21% (29 cases); index 1% high and 3% (34 cases); dielectric constant κ 3% low and 37% (76 cases); Tauc gap 13% low and 23% (31 cases, and 1 with no value). Over amorphous materials of all sorts, they were 1% high and 2% for 50 bond lengths, and 1% high and 13% for 53 coordination numbers. No formation energy or thermal conductivity was compared.", "properties": {"density": {"bar": "met", "least_change_taken_as_resolved": "12%"}, "Young's modulus": {"bar": "missed, with an error in a change of 21% (23% among films), against a bar of 11% and 64% for predicting no change", "least_change_taken_as_resolved": "26%"}, "refractive index": {"bar": "missed, with an error in a change of 4.1% among films, against a bar of 3.5% and 19% for predicting no change", "least_change_taken_as_resolved": "7%"}, "dielectric constant κ": {"bar": "missed, with an error in a change of 37% (45% among films), against a bar of 15% and 90% for predicting no change", "least_change_taken_as_resolved": "57%"}, "mean bond length": {"bar": "missed, with an error in a change of 2.7% among films, against a bar of 2% and 22% for predicting no change", "least_change_taken_as_resolved": "4%"}, "mean coordination number": {"bar": "missed, with an error in a change of 13% (15% among films), against a bar of 10% and 69% for predicting no change", "least_change_taken_as_resolved": "17%"}}}, "atoms_in_the_cell": {"Ga": 8, "In": 20, "O": 64, "Si": 11}, "density_g_per_cm3": 5.245, "youngs_modulus_gpa": 107.371, "mean_coordination": 4.949, "mean_bond_length_angstrom": 1.992, "formation_energy_ev_per_atom": -2.213, "static_dielectric_constant": 10.456, "refractive_index": 1.859, "tauc_gap_ev": 3.404, "bulk_modulus_gpa": 103.663, "shear_modulus_gpa": 40.445, "electronic_dielectric_constant": 3.355, "hse06_gap_between_levels_at_gamma_ev": 3.312, "failures": [], "structure_from_the_learned_potential": {"cubic_cell_side_angstrom": 11.016, "positions_angstrom": {"Ga": [[8.66, 9.215, 5.301], [4.346, 6.991, 10.352], [9.476, 4.98, 6.765], [0.245, 0.654, 10.317], [2.687, 5.829, 4.367], [0.215, 2.228, 7.377], [1.581, 5.386, 7.613], [8.843, 3.234, 4.28]], "In": [[3.423, 8.09, 2.252], [8.463, 2.708, 9.117], [10.18, 5.679, 3.222], [3.414, 3.386, 6.522], [4.185, 2.372, 3.699], [5.797, 5.174, 8.168], [1.66, 10.993, 2.319], [0.883, 3.0, 3.864], [9.327, 3.138, 1.21], [0.665, 5.151, 10.985], [3.976, 7.519, 6.643], [9.447, 10.09, 8.571], [10.338, 8.753, 1.333], [1.296, 8.48, 4.506], [7.267, 7.903, 2.481], [3.82, 0.593, 10.845], [7.656, 0.495, 0.208], [1.227, 8.16, 9.917], [6.413, 10.538, 7.852], [6.023, 4.032, 0.551]], "O": [[2.711, 3.958, 4.422], [0.984, 6.432, 3.938], [0.764, 1.545, 5.75], [8.646, 5.858, 8.187], [6.092, 6.651, 6.678], [5.711, 0.033, 0.733], [1.85, 10.509, 4.539], [10.918, 0.769, 8.465], [4.568, 9.436, 7.172], [10.035, 1.819, 3.646], [7.491, 2.71, 0.024], [7.972, 9.27, 0.792], [4.325, 5.111, 10.805], [2.989, 5.624, 6.373], [8.311, 1.166, 2.014], [4.453, 0.19, 8.938], [11.003, 6.093, 6.822], [8.513, 4.245, 2.777], [3.795, 5.971, 2.732], [1.992, 3.688, 10.376], [7.753, 2.376, 5.343], [1.365, 8.861, 2.427], [10.335, 8.398, 5.597], [6.341, 6.068, 1.793], [4.072, 3.854, 8.52], [5.32, 3.816, 2.563], [1.517, 3.547, 7.436], [2.322, 10.945, 7.183], [8.712, 10.319, 3.881], [10.378, 4.167, 4.863], [9.949, 1.868, 10.722], [8.266, 5.491, 5.459], [0.108, 4.233, 1.891], [3.334, 7.697, 4.533], [8.434, 7.15, 10.538], [5.89, 5.851, 4.312], [5.933, 1.111, 6.751], [2.976, 7.632, 0.301], [7.428, 7.911, 4.721], [4.4, 2.616, 10.86], [7.941, 0.65, 9.158], [3.599, 10.319, 1.748], [8.26, 10.046, 6.838], [6.925, 3.429, 7.671], [2.693, 9.332, 9.188], [6.955, 5.105, 9.936], [4.408, 6.72, 8.573], [5.847, 7.926, 10.884], [5.527, 9.027, 2.648], [5.327, 0.711, 3.296], [10.558, 10.77, 2.112], [7.456, 9.187, 9.175], [9.744, 3.303, 7.564], [2.259, 1.864, 2.83], [1.798, 0.557, 0.201], [10.621, 8.359, 8.295], [9.538, 4.676, 10.448], [1.471, 6.153, 9.222], [5.288, 3.384, 5.592], [0.166, 7.135, 0.363], [1.661, 8.057, 6.636], [10.618, 9.878, 10.456], [9.296, 7.485, 2.656], [3.354, 1.536, 5.494]], "Si": [[6.975, 6.453, 5.348], [7.336, 8.362, 10.541], [9.38, 0.456, 3.001], [0.097, 7.748, 6.903], [5.325, 5.424, 2.877], [2.087, 0.567, 5.716], [3.556, 3.812, 10.098], [6.491, 2.529, 6.324], [8.475, 5.729, 9.769], [5.162, 10.576, 2.226], [3.445, 10.212, 8.102]]}}, "structure_relaxed_by_dft": {"cubic_cell_side_angstrom": 10.985, "positions_angstrom": {"Ga": [[8.639, 9.185, 5.283], [4.319, 6.964, 10.333], [9.48, 4.955, 6.712], [0.243, 0.651, 10.284], [2.687, 5.807, 4.358], [0.214, 2.208, 7.348], [1.603, 5.356, 7.616], [8.799, 3.268, 4.266]], "In": [[3.405, 8.067, 2.253], [8.43, 2.691, 9.075], [10.171, 5.685, 3.187], [3.419, 3.363, 6.502], [4.178, 2.358, 3.675], [5.783, 5.164, 8.152], [1.645, 10.968, 2.306], [0.882, 3.006, 3.827], [9.311, 3.14, 1.197], [0.683, 5.136, 10.966], [3.97, 7.504, 6.62], [9.407, 10.043, 8.56], [10.297, 8.74, 1.329], [1.288, 8.459, 4.494], [7.243, 7.867, 2.462], [3.809, 0.569, 10.814], [7.64, 0.495, 0.21], [1.223, 8.144, 9.91], [6.388, 10.517, 7.83], [6.011, 4.005, 0.548]], "O": [[2.703, 3.935, 4.414], [0.987, 6.421, 3.931], [0.758, 1.547, 5.708], [8.649, 5.838, 8.151], [6.075, 6.646, 6.671], [5.695, 0.016, 0.722], [1.836, 10.476, 4.519], [10.878, 0.744, 8.43], [4.542, 9.414, 7.165], [10.006, 1.852, 3.617], [7.472, 2.694, 0.009], [7.948, 9.249, 0.787], [4.306, 5.086, 10.782], [2.997, 5.605, 6.354], [8.257, 1.187, 2.021], [4.445, 0.229, 8.895], [0.021, 6.075, 6.813], [8.494, 4.275, 2.745], [3.764, 5.942, 2.706], [1.972, 3.65, 10.347], [7.754, 2.35, 5.333], [1.341, 8.84, 2.411], [10.319, 8.371, 5.594], [6.323, 6.041, 1.78], [4.066, 3.839, 8.499], [5.307, 3.795, 2.556], [1.53, 3.516, 7.431], [2.294, 10.921, 7.169], [8.694, 10.294, 3.863], [10.352, 4.186, 4.865], [9.903, 1.849, 10.692], [8.203, 5.43, 5.438], [0.14, 4.212, 1.9], [3.329, 7.691, 4.514], [8.413, 7.132, 10.51], [5.832, 5.853, 4.304], [5.905, 1.1, 6.706], [2.941, 7.604, 0.312], [7.414, 7.876, 4.702], [4.389, 2.591, 10.841], [7.904, 0.637, 9.123], [3.586, 10.275, 1.752], [8.241, 10.025, 6.817], [6.901, 3.414, 7.649], [2.681, 9.369, 9.222], [6.948, 5.087, 9.908], [4.386, 6.71, 8.55], [5.817, 7.903, 10.88], [5.515, 8.985, 2.653], [5.321, 0.7, 3.292], [10.513, 10.766, 2.085], [7.412, 9.135, 9.13], [9.721, 3.289, 7.547], [2.264, 1.86, 2.808], [1.793, 0.579, 0.207], [10.595, 8.322, 8.295], [9.532, 4.664, 10.427], [1.498, 6.142, 9.222], [5.286, 3.386, 5.557], [0.147, 7.101, 0.382], [1.68, 8.058, 6.639], [10.582, 9.844, 10.43], [9.268, 7.476, 2.653], [3.359, 1.517, 5.471]], "Si": [[6.939, 6.428, 5.332], [7.305, 8.335, 10.511], [9.345, 0.482, 2.989], [0.117, 7.726, 6.902], [5.297, 5.404, 2.862], [2.079, 0.566, 5.694], [3.54, 3.782, 10.075], [6.476, 2.518, 6.297], [8.469, 5.713, 9.735], [5.155, 10.532, 2.222], [3.426, 10.204, 8.089]]}}, "run_times": ["melt and quench on the learned potential PET-MAD-S 1.6 (with VASP's single points, to correct its pressure), 6 runs (100 to 103 atoms): 3,604 to 4,716 s each on 16 vCPUs (AMD EPYC).", "r²SCAN+rVV10 relaxation in VASP, 6 runs (100 to 103 atoms): 1,018 to 5,728 s each on 16 vCPUs (AMD EPYC, Intel Xeon).", "r²SCAN response to a field in VASP, 4 runs (100 to 103 atoms): 907 to 2,732 s each on 16 vCPUs (AMD EPYC, Intel Xeon).", "r²SCAN+rVV10 force constants in VASP, 4 runs (100 to 103 atoms): 1,479 to 2,170 s each on 16 vCPUs (AMD EPYC, Intel Xeon).", "r²SCAN+rVV10 elastic constants in VASP, 6 runs (100 to 103 atoms): 1,911 to 3,216 s each on 16 vCPUs (AMD EPYC, Intel Xeon).", "HSE06 levels in VASP, 4 runs (100 to 103 atoms): 174 to 481 s each on 16 vCPUs (AMD EPYC, Intel Xeon).", "r²SCAN optical spectrum in VASP, 4 runs (100 to 103 atoms): 1,034 to 2,951 s each on 16 vCPUs (AMD EPYC, Intel Xeon)."]}